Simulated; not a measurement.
{"formula": "Be(OH)2", "space_group": "P2_12_12_1", "property": "orbital make-up of the electronic states", "method": {"name": "r²SCAN, with Löwdin's projections of the states", "program": "our DFT code", "known_error": "In our tests on 61 crystals, our DFT code and VASP agreed within 0.05 eV on a centre and 1 point on a share nine times in ten, but another choice of orbitals often changes a share by 10 to 60% of itself, and typically moves a centre by 0.1 eV, or by 0.3 for an early metal's d and 0.7 for a metal's p."}, "notes": ["Our DFT code projects the states on free atoms' orbitals, made orthogonal by Löwdin's method, and our own script averages over energy, so counts and shares are approximate.", "A shell's centre is the mean energy of the middle 80% of its filled states, over all its element's atoms, and its marks are the means around their 10% and 90% points. Its count includes its share of the bonds, so a formally empty shell has one too.", "What a shell has below the lowest energy that is counted, as in the 2s bands of N, O and F, is left out, so its count can be short.", "Energies are from the valence-band top, and states are counted down to −12 eV. A shell may have gaps between its marks, so its centre is a mean and needn't be a level. Weight in a distant band can pull a mark far out, and the centre too.", "The shares of the highest filled and the lowest empty state are means over any states that are degenerate with them. Those within 0.3 eV can differ, since a flatter band nearby can outweigh that state.", "The remaining notes are on the crystal's structure and ground state.", "The gap in r²SCAN is typically 20 to 30% too narrow, by our tests."], "caution": "Some of these results are doubtful; see the notes after them.", "structure": {"cell": {"a": 4.506, "b": 4.632, "c": 6.964}, "sites": [["Be", "4a", 0.0373, 0.1992, 0.1265], ["O", "4a", 0.1573, 0.9059, 0.2274], ["O", "4a", 0.1811, 0.6099, 0.5513], ["H", "4a", 0.1443, 0.0781, 0.7822], ["H", "4a", 0.2277, 0.4067, 0.5701]], "relaxed_in": "r²SCAN", "starting_structure": "a measured one from the Crystallography Open Database"}, "values": {"filled_shells": {"O 2p": {"electrons_per_atom": 5.0, "centre_eV": -2.6, "lower_mark_eV": -5.7, "upper_mark_eV": -0.3}, "H 1s": {"electrons_per_atom": 0.4, "centre_eV": -5.22, "lower_mark_eV": -5.9, "upper_mark_eV": -2.8}}, "shares_within_0.3_eV_of_the_valence_band_top_percent": {"O 2p": 98, "the rest": 2}, "shares_within_0.3_eV_of_the_conduction_band_bottom_percent": {"H 1s": 32, "O 2p": 5, "the rest": 63}, "shares_of_the_highest_filled_state_percent": {"O 2p": 99, "the rest": 1}, "shares_of_the_lowest_empty_state_percent": {"H 1s": 35, "O 2p": 4, "the rest": 61}}, "ground_state": {"method": "r²SCAN", "program": "our DFT code", "energy_above_hull_meV_per_atom": 0, "magnetic_order": "none"}, "notes_on_the_results": {"notes": ["The rest of the states lies in shells that aren't named, such as most elements' outer s, or in no orbital, as between the atoms. At the conduction-band bottom it is so large that the named shells are a poor description."]}, "run_times": {"this_property": ["Our DFT code, r²SCAN single point with density of states (20 atoms, 144 k-points, 1,152-point k-mesh for the density of states): 16 s on 16 vCPUs (AMD EPYC)."]}}